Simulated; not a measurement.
{"formula": "MgMn2F6", "space_group": "R-3", "property": "relaxed structure and formation energy", "method": {"name": "r²SCAN+U (U = 1.7 eV on Mn)", "program": "dft", "known_error": "On oxides and halides with a U in our tests, it missed measured formation enthalpies by 0.03 eV per atom and volumes by 1% on average. Its competing phases and elements may have used any of our builds. Put on one zero, their energies agreed within 0.13 meV per atom in nine of ten, but about one magnetic run in fifty ended in another state."}, "notes": ["A learned potential took the relaxation's first steps, and DFT finished it. No distortion of lower symmetry was looked for, except any that an order of spins or orbitals brings, so the crystal may be unstable against one.", "The hull is built from a list of measured and predicted phases of these elements, in the same method. Most of those were relaxed by a learned potential and then loosely by DFT, which in a few left the potential's cell as it was.", "The energies of the metals with a U, and of O₂, F₂ and Cl₂, each have a shift that is fitted to measured formation enthalpies.", "In our tests on fluorides of Cr and Co, the method favoured the metal's higher valence by about 0.2 eV per metal atom, which bears on the energy above the hull.", "The formation energy is relative to hcp Mg, Mn's fitted energy and F₂'s fitted energy.", "In our tests on five chlorides and bromides, the gap in r²SCAN with a U was up to 1.5 eV too narrow. We have tested no fluoride, whose gap may be several eV too narrow.", "r²SCAN+U can choose the wrong magnetic order, or give one to a crystal that really has none."], "caution": "Some of these results are doubtful; see the notes after them.", "values": {"formation_energy_eV_per_atom": -3.153, "energy_above_hull_meV_per_atom": 99, "band_gap_eV": 3.83, "gap_is_direct": false, "least_direct_gap_eV": 3.89, "density_g_per_cm3": 3.05, "volume_Å3_per_atom": 15.04, "magnetic_order": "ferromagnetic", "kind_of_order_is_decided_in_this_method": false, "net_moment_μB_per_formula_unit": 10.0, "dimensions_of_bonding": 3, "is_polar": false, "nearest_neighbours_Å": {"Mg–F": 1.98, "Mn–F": 2.05}, "neighbours": {"Mg": "6 F at 1.98 Å [MgF₆ octahedron, angles 83 to 97°]", "Mn": "6 F (3 at 2.05 and 3 at 2.25 Å)", "F": "1 Mg at 1.98 Å and 2 Mn at 2.05 and 2.25 Å"}, "shortest_distances_of_other_pairs_Å": {"Mg–Mn": 2.95, "Mn–Mn": 3.34}, "lowest_mixture_of_other_formulas": [{"formula": "MnF2", "space_group": "P4_2/mnm", "share_of_atoms": 0.667, "formation_energy_eV_per_atom": -2.953, "structure_is_from": "the Materials Project"}, {"formula": "MgF2", "space_group": "P4_2/mnm", "share_of_atoms": 0.333, "formation_energy_eV_per_atom": -3.849, "structure_is_from": "the Materials Project"}], "energy_above_that_mixture_meV_per_atom": 99}, "structure": {"cell": {"a": 5.583, "c": 15.04}, "sites": [["Mg", "3a", 0, 0, 0], ["Mn", "6c", 0, 0, 0.1958], ["F", "18f", 0.0416, 0.4226, 0.5813]], "relaxed_in": "r²SCAN+U (U = 1.7 eV on Mn)", "before_relaxation": {"source": "a calculated one from the Alexandria database", "space_group": "R-3", "cell": {"a": 5.679, "c": 15.357}, "sites": [["Mg", "3a", 0, 0, 0], ["Mn", "6c", 0, 0, 0.1941], ["F", "18f", 0.0396, 0.4296, 0.5815]]}}, "notes_on_the_results": {"notes": ["Through its 6 F, Mg shares faces with 2 Mn, and corners with 6 Mn. Through its 6 F, Mn shares a face with 1 Mg, edges with 3 Mn, and corners with 3 Mg.", "Another structure of this formula, one built by analogy with a form of ZnMn₂F₆, in space group P4_2/mnm, lies 93 meV per atom below the crystal. That structure has a formation energy of −3.246 eV per atom and 12.4 Å³ per atom, and is listed with 18 atoms in its primitive cell. On its own mesh of k-points, that structure's gap is 4.1 eV in r²SCAN+U (a full calculation may find another magnetic order, and a gap that differs by about 1 eV).", "The magnetic order is undecided, since the lowest states are too close to rank with confidence.", "The gap depends on the order: in r²SCAN+U and on the same k-points, another state, with opposed spins and no net moment, has a gap that is 0.31 eV wider.", "Occupations of the d shells' natural orbitals, out of 1 for each spin, with U = 1.7 eV on Mn: Mn, majority 1.00 × 5 and minority 0.06 × 2, 0.03 × 3.", "The band gap is indirect, from a point near k = (0.32, 0.31, 0.39) to Γ. Both edges of the gap belong to the majority spin. The least direct gap within one spin lies at Γ. Here k is in the reciprocal axes of the conventional cell."]}, "run_times": {"relaxation_and_ground_state": ["The learned potential PET-OMat, first guess at the structure, which DFT may not use (9 atoms): 7 s on 4 vCPUs (Intel Xeon).", "r²SCAN+U single point, 6 runs (spin-polarised): from 6 s (9 atoms, 4×4×4 k-mesh, light settings) to 16 s (9 atoms, 7×7×7 k-mesh) on 4 vCPUs (AMD EPYC), summing to 53 s.", "r²SCAN+U single point, 8 runs (spin-polarised): from 6 s (18 atoms, 32 k-points, light settings) to 58 s (36 atoms, 128 k-points) on 16 vCPUs (AMD EPYC), summing to 1.9 min.", "r²SCAN+U relaxation (9 atoms, 4×4×4 k-mesh, spin-polarised, 7 steps): 19 s on 4 vCPUs (AMD EPYC).", "r²SCAN+U single point with band energies, 2 runs (9 atoms, 8×8×8 k-mesh, spin-polarised): 9 s (bands at 22 k-points) and 14 s (bands at 89 k-points) on 16 vCPUs (AMD EPYC).", "Together these used 42 vCPU-minutes."]}}